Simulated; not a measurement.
{"formula": "Cs3Pa2Se5F2", "space_group": "I4/mmm", "property": "band gap", "method": {"name": "HSE06, without phonons or spin–orbit coupling", "program": "dft", "known_error": "We have no test on such magnets, and in our tests on four magnetic dioxides of actinides HSE06 missed the measured gap by 0.3 eV on average."}, "notes": ["Whether the gap is direct is judged in the zone of the magnetic cell, which is twice as large as the crystal's primitive cell and folds its bands.", "HSE06 with spin–orbit coupling isn't set up here for magnets.", "Spin–orbit coupling, which is left out, splits a partly filled f shell, and may change this gap markedly.", "The remaining notes are on the crystal's structure and ground state.", "Few compounds of Pa have been made, so a missing competing phase is likelier than usual.", "A partly filled 5f shell has several states in r²SCAN, and a calculation can end in one that is up to 0.1 eV per atom above the lowest, with another gap and another ranking of the magnetic orders.", "r²SCAN puts the filled 5f levels of protactinium too high and the empty ones too low, which can close a gap.", "r²SCAN+rVV10 can give a metal moments that are too large, or that the real one lacks, and can choose the wrong order."], "caution": "Some of these results are doubtful; see the notes after them.", "values": {"band_gap_eV": 1.5, "gap_type": "direct", "least_direct_gap_eV": 1.5, "band_gap_with_spin_orbit_eV": null, "sizes_of_the_largest_moments_within_atomic_spheres_μB": {"Pa": 0.78}}, "structure": {"cell": {"a": 5.604, "c": 25.772}, "sites": [["Cs", "2a", 0, 0, 0], ["Cs", "4e", 0, 0, 0.1961], ["Pa", "4e", 0, 0, 0.393], ["Se", "2b", 0, 0, 0.5], ["Se", "8g", 0, 0.5, 0.1103], ["F", "4e", 0, 0, 0.3096]], "relaxed_in": "r²SCAN+rVV10", "starting_structure": "a calculated one from the Alexandria database"}, "ground_state": {"method": "r²SCAN+rVV10", "program": "dft", "energy_above_hull_meV_per_atom": 34, "band_gap_eV": 0.0, "band_gap_with_spin_orbit_eV": 0.0, "magnetic_order": "antiferromagnetic", "kind_of_order_is_decided_in_this_method": false}, "notes_on_the_results": {"notes": ["HSE06's run for the gap ends with other moments than the ground state's: the net moment per formula unit goes from 0.00 to 1.00 μB.", "The structure was relaxed as a metal's, since r²SCAN+rVV10 leaves it no gap.", "The remaining notes are on the crystal's structure and ground state.", "The ground state's moments on protactinium are the spins alone, without the orbital moments that spin–orbit coupling brings. The real moments on protactinium, and their order, may be quite different, or they may vanish.", "The magnetic order is undecided, since the lowest states are too close to rank with confidence."]}, "run_times": {"this_property": ["HSE06 single point with band energies, 4 runs (24 atoms, 15 k-points, spin-polarised): from 14 min (bands at 7 k-points) to 36 min (bands at 5 k-points) on 32 vCPUs (Intel Xeon), summing to 1.7 h.", "PBEsol+U single point, 2 runs (24 atoms, 6 k-points, spin-polarised): 2.5 to 2.9 min each on 4 vCPUs (Intel Xeon).", "PBEsol+U search for the lowest filling of the orbitals (24 atoms, 6 k-points, spin-polarised, light settings): 6.7 min on 16 vCPUs (AMD EPYC).", "Together these used 57 vCPU-hours."]}}